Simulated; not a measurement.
{"formula": "C2H5N3O4S2", "space_group": "P2_12_12_1", "property": "effective masses", "method": {"name": "r²SCAN+rVV10 without spin–orbit coupling or phonons, as the bare bands' conductivity masses, averaged over each edge's carriers at 300 K", "program": "The DFT code and BoltzTraP2 26.3.1"}, "notes": ["A carrier's mass is the harmonic mean over directions.", "The distance to the next band is the least at one k-point, among the states within 0.1 eV of the edge.", "Coordinates of k are in the reciprocal axes of the conventional cell.", "The remaining notes are on the crystal's structure and ground state.", "In a crystal of molecules, the gap in r²SCAN+rVV10 was typically 35 to 45% narrower than by G₀W₀ in our tests."], "structure": {"cell": {"a": 5.116, "b": 10.153, "c": 12.91}, "sites": [["C", "4a", 0.0716, 0.1644, 0.3715], ["C", "4a", 0.1825, 0.8625, 0.1467], ["H", "4a", -0.0042, 0.0564, 0.7115], ["H", "4a", 0.1101, 0.455, 0.4448], ["H", "4a", 0.151, 0.0658, 0.3695], ["H", "4a", 0.1723, 0.1705, 0.9717], ["H", "4a", 0.1855, 0.9481, 0.6364], ["O", "4a", 0.1068, 0.133, 0.9041], ["O", "4a", 0.2003, 0.4333, 0.0104], ["O", "4a", 0.2298, 0.2174, 0.0869], ["O", "4a", 0.2307, 0.4101, 0.1986], ["N", "4a", 0.036, 0.3715, 0.4096], ["N", "4a", 0.1565, 0.0398, 0.6666], ["N", "4a", 0.1819, 0.2607, 0.4192], ["S", "4a", 0.2008, 0.6427, 0.5976], ["S", "4a", 0.2209, 0.7025, 0.1895]], "relaxed_in": "r²SCAN+rVV10", "starting_structure": "a measured one from the Crystallography Open Database"}, "values": {"electron_mass_mₑ": 7.9, "electron_masses_by_direction_mₑ": {"along b": 3.2, "along a": 24, "along c": 31}, "electron_density_of_states_mass_mₑ": 13, "effective_density_of_conduction_states_at_300_K_per_cm3": 1.2e+21, "conduction_bottom_at": "zone-boundary point k = (0, 0, 0.5)", "distance_to_the_next_conduction_band_eV": 0.0, "hole_mass_mₑ": 9.5, "hole_masses_by_direction_mₑ": {"along a": 4.7, "along b": 15, "along c": 28}, "hole_density_of_states_mass_mₑ": 11, "effective_density_of_valence_states_at_300_K_per_cm3": 8.9e+20, "valence_top_at": "near k = (0.4, 0, 0)", "distance_to_the_next_valence_band_eV": 0.0}, "ground_state": {"method": "r²SCAN+rVV10", "program": "dft", "energy_above_hull_meV_per_atom": 168, "magnetic_order": "none"}, "notes_on_the_results": {"notes": ["Two bands meet at the conduction bottom, to within 5 meV."], "on_the_method": {"known_error": "We have no test on crystals of molecules or on bands as narrow as its electrons' and holes', whose masses depend strongly on the functional, and whose real carriers often hop as small polarons."}}, "run_times": {"this_property": ["r²SCAN+rVV10 single point with band energies, 6 runs (64 atoms, 16 k-points): from 6 s (bands at 2 k-points) to 3.6 min (bands at 320 k-points) on 16 vCPUs, summing to 12 min.", "BoltzTraP2, band interpolation and Boltzmann transport (64 atoms, 9 bands, 254 irreducible k-points): 4 s on 4 vCPUs (AMD EPYC).", "Together these used 3.1 vCPU-hours."]}}